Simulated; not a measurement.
{"formula": "NaErO2", "space_group": "C2/c", "property": "self-trapping of a carrier as a small polaron", "of": {"carrier": "electron"}, "method": {"name": "r²SCAN supercell at one k-point, searched from several distortions in PBEsol, with the carrier's self-interaction avoided by taking its energy from an orbital of the distorted, neutral cell and its forces from a run with a twentieth of it, and corrected for the cell's size", "program": "VASP 6.6.1, with our DFT code for the permittivities, and pydefect 0.10.1 for the correction", "known_error": "In 34 cases in oxides and halides, of which only three were free holes, it agreed with measurement on whether a carrier traps itself."}, "notes": ["A starting distortion around a single atom was calculated for Er, and for no other element. The 4f shell of Er is frozen, so the electron can't go into it here. If it does in the real crystal, it is trapped more deeply.", "Only a few of the crystal's bonds and sites were distorted, so a trap elsewhere isn't ruled out.", "The remaining notes are on the crystal's structure and ground state.", "Er is calculated as trivalent, with its 4f electrons held in the core, so their moment and levels are left out. Its PAW file is pslibrary's, regenerated with an added f projector that was set by agreement with VASP.", "The gap in r²SCAN is usually too narrow, but the 4f levels that are left out, above all Pr's and Tb's, can really lie inside a wide gap, and make the real one narrower still."], "values": {"trapping_energy_eV": 0.0}, "structure": {"cell": {"a": 6.565, "b": 13.037, "c": 5.847, "beta": 122.92}, "sites": [["Na", "4e", 0, 0.0557, 0.25], ["Na", "4e", 0, 0.8198, 0.25], ["Er", "4e", 0, 0.3067, 0.25], ["Er", "4e", 0, 0.5672, 0.25], ["O", "8f", 0.2056, 0.4365, 0.2082], ["O", "8f", 0.2296, 0.3119, 0.7099]], "relaxed_in": "r²SCAN", "starting_structure": "a measured one from the Crystallography Open Database"}, "ground_state": {"method": "r²SCAN", "program": "our DFT code", "energy_above_hull_meV_per_atom": 0, "magnetic_order_without_4f_moments": "none"}, "notes_on_the_results": {"notes": ["The supercell has 64 atoms, and its images lie 9.8 Å apart. In that cell, at one mean-value k-point, away from Γ, VASP relaxed three starting distortions with PBEsol, and then with r²SCAN the two lowest that stayed localised. In r²SCAN, at that k-point, the undistorted cell's lowest empty orbital is 90% on Er and 10% on O, counting only what lies within spheres about the atoms, which would miss much of it if it is s-like.", "No self-trapped electron was found. Held on a pair of Er that were 3.36 Å apart, it costs 0.04 eV more than a free electron at the conduction-band bottom, and is on the verge of spreading out. So the trapping energy is given as 0, though that cost is within this method's error. A large polaron, wider than the cell, isn't ruled out."]}, "run_times": {"this_property": ["Our DFT code, r²SCAN single point (16 atoms, 48 k-points): 14 s on 4 vCPUs (AMD EPYC).", "Our DFT code, r²SCAN DFPT Γ-point phonons, permittivity and Born charges with their ground state (16 atoms, 48 k-points, 576-point k-mesh for the field's response in a reduced basis): 6.7 min on 16 vCPUs (AMD EPYC).", "pydefect, finite-size charge corrections, 5 runs: 2 to 5 s each on 4 vCPUs (AMD EPYC), summing to 17 s."]}}